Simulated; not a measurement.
{"material": "amorphous SiO₂/largely crystalline HfO₂ with an oxide layer of 75% Al and 25% Sc", "family": "dipole layers between amorphous silica and largely crystalline hafnia", "design": {"dopant": "Sc", "codopant": "Al", "share": 75}, "added_cations_1e14_per_cm2": {"Al": 5.44, "Sc": 1.81}, "method": "Learned potentials made this structure. NEP89 quenched the two films, and PET-MAD relaxed them, and then, with every mass set to 25 u, melted the middle of the stack at 5000 K, held it at 3200 K for 4.5 ps, cooled it to 1400 K in 9 ps and then to 100 K, and relaxed it. r²SCAN at 500 eV (PAW, Γ point, dipole correction) then relaxed it for up to 12 steps, towards 0.12 eV/Å. Atoms tagged 0 stayed where the potentials put them, and those tagged 2 moved as one body. The undoped stacks' and crystalline oxides' values were calculated beforehand in the DFT code, with the same PAW files. A threshold shift is the vacuum step of a blank, which is the same stack with a layer of HfO₂, less this stack's.", "check_against_measurements": "This method missed its check: for six elements, differences between mean shifts were 0.32 V off, where 0.25 was allowed and predicting no change gives 0.44. That supports a large change's direction, and not its size. The other quantities are unchecked. Measured with Al alone, in other stacks: +40 mV for each 10¹⁴/cm² (Suarez-Segovia et al., IEEE Electron Device Letters), and +0.12 V for 0.56 nm of its oxide (Zheng et al., IEEE Transactions on Electron Devices, 2022). Measured with Sc alone, in other stacks: −0.05 V for a whole film of its oxide, with fixed charge taken out (Adachi et al., ECS Transactions 11(4), 157, 2007).", "limits": "There is no silicon channel, gate metal or fixed charge, and the layer was put at the interface by hand. The potentials have no explicit long-range electrostatics. PET-MAD's energies favour large dipoles more than r²SCAN's do, so it probably exaggerates differences between layers. The slab's free faces can set its gap. The melt's height is fixed by an assumed volume for each oxide, which the added thickness mostly repeats.", "note": "This is one small glass. Its step scatters from glass to glass by 0.6 to 1.2 V, depending on the layer, so only the mean of many is a prediction. A state's shares are as the DFT code divides it among the atoms, and another division would give other shares.", "zero_of_the_shifts": "The blank only adds HfO₂ to HfO₂, which should shift nothing, yet its vacuum step lies 0.26 ± 0.05 V from that of the stack with no layer, for an unknown cause. So the zero of these shifts is unsure by about that much, and those from the blank were mostly more negative than the measured ones.", "threshold_shift_of_all_cells_V": {"mean": 0.098, "standard_error": 0.076, "cells": 128, "mean_from_the_stack_with_no_layer": 0.363}, "r2SCAN": {"vacuum_step_hafnia_less_silica_eV": -0.848, "slab_gap_eV": 4.411, "highest_filled_state_shares": {"O": 0.95, "Si": 0.0, "Hf": 0.05, "Al": 0.0, "Sc": 0.0}, "lowest_empty_state_shares": {"O": 0.36, "Si": 0.01, "Hf": 0.44, "Al": 0.01, "Sc": 0.18}, "threshold_shift_V": -0.792, "largest_force_left_eV_per_angstrom": 0.1, "dopants": {"Al": {"effective_coordination_number": 4.2, "oxygen_bond_angstrom": 1.798, "share_of_its_oxygens_on_Si": 0.45, "share_of_its_oxygens_on_Hf": 0.41}, "Sc": {"effective_coordination_number": 3.7, "oxygen_bond_angstrom": 1.992, "share_of_its_oxygens_on_Si": 0.43, "share_of_its_oxygens_on_Hf": 0.43}}, "Si_O_Si_bridges": 41, "oxygens_on_one_Si": 14, "O_O_bonds": 0}, "HSE06_on_that_structure": {"vacuum_step_hafnia_less_silica_eV": -0.913, "slab_gap_eV": 5.505}, "structure_from_the_learned_potentials": {"cell_angstrom": [10.5, 10.5, 28.0], "elements": "O O Si O Si O Si O O O O Si O Si O O Si O O O O O O Si O O O O Si O O O Si Si Si O O Si O O Si O Si O O Si Si O O Si O Si Si O Si Si O O O O O O O O O O O Si O O Si Si O O Hf Hf O O O Hf Hf O O O O Hf Hf O Hf O Hf Hf O O O O O O O Hf Hf O O O O O O O O O Hf Hf O O O Hf Hf O O Hf O Hf O O O O Hf O Hf Hf O Hf Hf O O O O O Hf O Hf O O O O O Al O O O Sc Al O Sc O Al Al O O Al O O O Al", "tags": "00001100111011010101000000110000100001011011001110101111010001100100101011122122111212212221211121221111211112211212122221222111222112221212122111111111111111111111", "positions_angstrom": [[2.664, 7.051, 7.289], [5.564, 3.476, 7.761], [6.219, 0.589, 6.791], [2.446, 10.055, 8.701], [3.12, 5.096, 15.605], [8.493, 1.679, 10.036], [6.163, 3.412, 6.26], [1.375, 8.033, 5.256], [8.15, 9.867, 10.413], [7.443, 6.968, 10.172], [9.662, 7.737, 11.582], [8.824, 4.387, 7.078], [3.217, 7.719, 12.174], [4.428, 4.21, 11.587], [7.292, 1.156, 7.903], [0.911, 5.804, 11.126], [5.41, 6.345, 5.767], [3.925, 7.11, 9.633], [6.736, 7.254, 5.457], [0.106, 10.464, 9.786], [0.376, 8.959, 7.508], [8.032, 5.595, 7.758], [9.531, 3.603, 8.318], [0.558, 3.048, 8.34], [3.46, 4.846, 8.339], [6.916, 9.828, 6.056], [4.943, 5.79, 11.656], [4.726, 3.513, 10.16], [0.179, 8.973, 5.909], [4.008, 6.889, 5.073], [3.392, 2.081, 8.361], [5.607, 4.732, 5.443], [1.269, 4.17, 11.202], [7.649, 8.38, 6.248], [3.836, 6.4, 8.216], [9.908, 4.815, 5.938], [5.872, 1.86, 5.794], [9.431, 0.512, 10.728], [5.21, 6.528, 7.365], [1.236, 8.145, 9.923], [6.573, 3.267, 13.617], [7.77, 8.082, 7.858], [4.391, 7.278, 11.168], [9.807, 6.693, 9.132], [9.162, 8.438, 5.61], [3.307, 0.58, 7.738], [8.216, 6.82, 8.782], [9.822, 1.054, 12.148], [7.583, 3.948, 17.575], [0.934, 4.253, 5.832], [3.777, 6.556, 15.324], [4.21, 3.451, 8.624], [7.303, 0.735, 9.5], [5.82, 0.546, 10.101], [1.007, 9.402, 8.941], [5.358, 10.216, 11.456], [0.987, 2.714, 5.21], [2.797, 4.155, 11.731], [1.383, 4.032, 7.361], [1.86, 5.415, 5.199], [4.829, 0.07, 7.487], [1.09, 3.254, 9.868], [6.446, 4.617, 14.593], [2.594, 0.757, 6.283], [7.766, 3.491, 6.279], [7.855, 3.289, 12.66], [0.278, 0.039, 5.403], [2.464, 6.873, 5.669], [5.49, 8.554, 11.142], [0.528, 1.597, 7.592], [0.131, 7.101, 10.46], [1.073, 1.298, 6.062], [9.539, 2.363, 14.614], [10.004, 8.199, 17.057], [3.908, 5.304, 18.775], [2.525, 8.595, 22.507], [1.055, 8.598, 21.113], [5.146, 1.681, 17.217], [9.026, 8.606, 20.906], [2.527, 1.593, 22.506], [6.341, 0.005, 17.297], [2.503, 5.269, 17.19], [5.057, 6.992, 19.26], [1.38, 10.346, 22.927], [10.197, 10.204, 19.274], [2.526, 5.091, 22.504], [10.443, 3.344, 21.391], [7.26, 8.962, 18.223], [7.78, 5.097, 22.491], [3.824, 6.844, 22.877], [5.189, 6.846, 21.401], [5.95, 3.48, 16.425], [3.823, 10.344, 22.882], [4.855, 8.662, 17.045], [2.431, 9.271, 14.549], [2.306, 8.413, 16.982], [9.026, 1.596, 20.909], [1.897, 4.849, 14.588], [1.058, 5.094, 21.108], [5.187, 10.345, 21.403], [8.973, 4.77, 18.614], [7.616, 7.002, 15.912], [2.194, 2.505, 18.222], [10.413, 6.901, 19.276], [3.772, 8.599, 20.921], [9.221, 5.8, 14.255], [7.939, 6.603, 18.731], [10.2, 3.19, 19.149], [5.376, 5.376, 17.37], [6.301, 8.597, 21.107], [5.19, 3.344, 21.4], [6.397, 7.106, 17.605], [4.702, 3.455, 19.264], [6.304, 1.594, 21.114], [10.038, 5.519, 17.061], [10.445, 6.846, 21.389], [9.09, 8.513, 18.86], [9.076, 6.849, 22.859], [6.633, 10.343, 22.925], [7.778, 8.597, 22.492], [9.029, 5.098, 20.906], [3.507, 8.811, 18.773], [1.379, 3.346, 22.927], [9.075, 10.348, 22.869], [3.776, 1.592, 20.92], [4.835, 8.847, 14.251], [8.803, 0.872, 15.535], [0.582, 7.213, 15.178], [7.781, 1.594, 22.497], [10.441, 10.348, 21.394], [3.824, 3.341, 22.876], [0.59, 1.387, 18.455], [3.827, 1.637, 18.798], [6.304, 5.097, 21.106], [6.634, 3.349, 22.922], [1.382, 6.843, 22.922], [0.2, 0.6, 16.645], [9.074, 3.347, 22.862], [0.7, 9.292, 15.616], [3.775, 5.092, 20.92], [1.151, 6.781, 17.636], [1.057, 1.597, 21.112], [6.635, 6.847, 22.92], [5.001, 10.328, 19.166], [9.654, 9.8, 14.612], [4.099, 3.835, 15.725], [3.45, 9.171, 13.115], [7.974, 1.048, 17.366], [3.861, 10.438, 11.983], [0.234, 3.8, 12.39], [7.355, 6.27, 14.052], [6.487, 9.386, 13.915], [7.333, 8.034, 13.045], [0.604, 5.801, 13.599], [5.205, 3.34, 12.706], [3.72, 8.276, 15.618], [9.432, 6.702, 15.843], [2.564, 6.949, 19.075], [6.651, 2.224, 14.882], [7.924, 8.183, 11.354], [7.03, 10.062, 15.434], [2.408, 0.014, 18.782], [6.443, 0.033, 12.6], [9.481, 2.632, 12.917]]}, "structure_after_r2SCAN": {"cell_angstrom": [10.5, 10.5, 28.0], "elements": "O O Si O Si O Si O O O O Si O Si O O Si O O O O O O Si O O O O Si O O O Si Si Si O O Si O O Si O Si O O Si Si O O Si O Si Si O Si Si O O O O O O O O O O O Si O O Si Si O O Hf Hf O O O Hf Hf O O O O Hf Hf O Hf O Hf Hf O O O O O O O Hf Hf O O O O O O O O O Hf Hf O O O Hf Hf O O Hf O Hf O O O O Hf O Hf Hf O Hf Hf O O O O O Hf O Hf O O O O O Al O O O Sc Al O Sc O Al Al O O Al O O O Al", "tags": "00001100111011010101000000110000100001011011001110101111010001100100101011122122111212212221211121221111211112211212122221222111222112221212122111111111111111111111", "positions_angstrom": [[2.664, 7.051, 7.289], [5.564, 3.476, 7.761], [6.219, 0.589, 6.791], [2.446, 10.055, 8.701], [3.119, 4.997, 15.494], [8.5, 1.664, 10.024], [6.163, 3.412, 6.26], [1.375, 8.033, 5.256], [8.163, 9.852, 10.399], [7.465, 6.956, 10.168], [9.7, 7.713, 11.556], [8.824, 4.387, 7.078], [3.178, 7.696, 12.139], [4.439, 4.2, 11.572], [7.292, 1.156, 7.903], [0.924, 5.77, 11.071], [5.41, 6.345, 5.767], [3.916, 7.1, 9.629], [6.736, 7.254, 5.457], [0.113, 10.446, 9.781], [0.376, 8.959, 7.508], [8.032, 5.595, 7.758], [9.531, 3.603, 8.318], [0.558, 3.048, 8.34], [3.46, 4.846, 8.339], [6.916, 9.828, 6.056], [4.945, 5.781, 11.651], [4.741, 3.51, 10.147], [0.179, 8.973, 5.909], [4.008, 6.889, 5.073], [3.392, 2.081, 8.361], [5.607, 4.732, 5.443], [1.284, 4.14, 11.178], [7.649, 8.38, 6.248], [3.836, 6.4, 8.216], [9.908, 4.815, 5.938], [5.872, 1.86, 5.794], [9.44, 0.501, 10.716], [5.21, 6.528, 7.365], [1.258, 8.125, 9.897], [6.598, 3.205, 13.556], [7.77, 8.082, 7.858], [4.377, 7.264, 11.162], [9.818, 6.691, 9.101], [9.162, 8.438, 5.61], [3.307, 0.58, 7.738], [8.226, 6.818, 8.772], [9.845, 1.047, 12.128], [7.585, 3.821, 17.497], [0.934, 4.253, 5.832], [3.761, 6.465, 15.214], [4.21, 3.451, 8.624], [7.314, 0.713, 9.492], [5.83, 0.53, 10.082], [1.014, 9.393, 8.936], [5.351, 10.192, 11.425], [0.987, 2.714, 5.21], [2.808, 4.146, 11.702], [1.383, 4.032, 7.361], [1.86, 5.415, 5.199], [4.829, 0.07, 7.487], [1.107, 3.214, 9.857], [6.487, 4.538, 14.548], [2.594, 0.757, 6.283], [7.766, 3.491, 6.279], [7.876, 3.256, 12.595], [0.278, 0.039, 5.403], [2.464, 6.873, 5.669], [5.465, 8.534, 11.116], [0.528, 1.597, 7.592], [0.155, 7.08, 10.426], [1.073, 1.298, 6.062], [9.539, 2.331, 14.588], [10.0, 8.098, 16.939], [3.911, 5.188, 18.652], [2.526, 8.471, 22.381], [1.056, 8.474, 20.988], [5.15, 1.558, 17.097], [9.027, 8.482, 20.78], [2.528, 1.469, 22.381], [6.358, -0.106, 17.224], [2.504, 5.153, 17.074], [5.053, 6.878, 19.138], [1.381, 10.222, 22.802], [10.209, 10.077, 19.152], [2.528, 4.967, 22.379], [10.444, 3.22, 21.266], [7.264, 8.831, 18.127], [7.781, 4.973, 22.365], [3.826, 6.72, 22.751], [5.19, 6.722, 21.275], [5.942, 3.368, 16.347], [3.824, 10.22, 22.756], [4.856, 8.541, 16.938], [2.423, 9.218, 14.493], [2.3, 8.313, 16.886], [9.027, 1.472, 20.783], [1.894, 4.757, 14.483], [1.059, 4.97, 20.982], [5.188, 10.221, 21.278], [8.982, 4.662, 18.495], [7.627, 6.914, 15.807], [2.213, 2.387, 18.075], [10.415, 6.791, 19.153], [3.773, 8.475, 20.795], [9.23, 5.747, 14.131], [7.939, 6.477, 18.616], [10.226, 3.089, 19.035], [5.379, 5.263, 17.257], [6.303, 8.473, 20.982], [5.192, 3.221, 21.275], [6.404, 6.994, 17.505], [4.712, 3.336, 19.127], [6.305, 1.47, 20.989], [10.029, 5.424, 16.935], [10.446, 6.722, 21.264], [9.096, 8.397, 18.746], [9.078, 6.725, 22.733], [6.635, 10.22, 22.8], [7.78, 8.473, 22.367], [9.031, 4.974, 20.78], [3.51, 8.686, 18.666], [1.38, 3.222, 22.802], [9.076, 10.224, 22.744], [3.777, 1.468, 20.795], [4.823, 8.783, 14.17], [8.811, 0.802, 15.461], [0.594, 7.135, 15.077], [7.782, 1.47, 22.371], [10.442, 10.224, 21.268], [3.825, 3.217, 22.751], [0.607, 1.279, 18.373], [3.834, 1.52, 18.672], [6.305, 4.973, 20.981], [6.636, 3.225, 22.796], [1.383, 6.719, 22.796], [0.195, 0.506, 16.562], [9.075, 3.223, 22.736], [0.682, 9.225, 15.533], [3.777, 4.968, 20.795], [1.156, 6.669, 17.516], [1.059, 1.473, 20.986], [6.637, 6.724, 22.795], [5.01, 10.207, 19.049], [9.655, 9.744, 14.51], [4.111, 3.741, 15.602], [3.431, 9.16, 13.063], [7.985, 0.93, 17.301], [3.853, 10.428, 11.938], [0.245, 3.774, 12.353], [7.363, 6.191, 13.954], [6.475, 9.322, 13.855], [7.34, 7.994, 12.992], [0.63, 5.774, 13.517], [5.219, 3.314, 12.666], [3.708, 8.183, 15.527], [9.437, 6.623, 15.732], [2.563, 6.82, 18.961], [6.666, 2.13, 14.788], [7.971, 8.162, 11.336], [7.038, 9.979, 15.362], [2.416, -0.101, 18.693], [6.439, -0.002, 12.566], [9.498, 2.62, 12.898]]}, "run_times": ["melt and quench of 2 cells with the learned potential PET-MAD, 64 runs (164 atoms): 2,439 to 7,395 s each on 4 vCPUs (AMD EPYC, Intel Xeon).", "r²SCAN relaxation, 128 runs (164 atoms): 96 to 941 s each on 16 vCPUs (AMD EPYC, Intel Xeon).", "HSE06 single point, 4 runs (164 atoms): 360 to 808 s each on 16 vCPUs (AMD EPYC, Intel Xeon)."]}